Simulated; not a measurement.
{"formula": "CoAsS", "space_group": "Pmn2_1", "property": "surface energy and work function", "of": {"face": "(1 1 0)", "termination": "AsS, with 2 Co at 0.56 Å beneath it as cut"}, "method": {"name": "r²SCAN on a slab", "program": "dft", "known_error": "In our r²SCAN tests, work functions were 0.2 eV too low on average and up to 0.7 (37 faces of 16 crystals), and five elements' mean surface energies within 21% of measurement; compounds' are untested."}, "notes": ["The slab has no spin, so any moment that Co would take up at the face is left out.", "The surface stress is rough: in our test on one face of a metal, it went from 0.8 to 1.9 N/m with the mesh and the thickness.", "The cut breaks 6.3 Co–As (2.32 Å) and 6.3 Co–S (2.29 Å) bonds per nm², for the two new faces together.", "The slab is bare and stoichiometric. A learned potential (PET-OMat) chose its cut and starting positions, from which r²SCAN relaxed it. A reconstruction may have been missed, and no other thickness was tried."], "caution": "Some of these results are doubtful; see the notes after them.", "values": {"surface_energy_J_per_m2": 0.94, "work_function_eV": null, "tensile_surface_stress_averaged_over_directions_N_per_m": 0.1, "outer_atoms_move_out_from_slab_middle_A": {"S": -0.16, "As": -0.07}}, "structure": {"cell": {"a": 3.467, "b": 4.585, "c": 5.546}, "sites": [["Co", "2a", 0, 0.2388, 0], ["As", "2a", 0, 0.4585, 0.3758], ["S", "2a", 0, 0.0512, 0.6258]], "relaxed_in": "r²SCAN", "starting_structure": "a measured one from the Crystallography Open Database", "slab": {"atoms": 30, "thickness_A": 13.8, "surface_cell": {"a": 5.55, "b": 5.75, "gamma": 90.0}}}, "ground_state": {"method": "r²SCAN", "program": "dft", "energy_above_hull_meV_per_atom": 0, "magnetic_order": "none"}, "notes_on_the_results": {"notes": ["The crystal has next to no gap, but the slab has one of 0.29 eV, and its Fermi level is taken at the middle of that. So its levels are unreliable, and aren't given as values.", "The remaining notes are on the crystal's structure and ground state.", "The crystal's relaxation began in space group P2_1 with 6 atoms in the primitive cell, and ended within 0.03 Å of the higher symmetry of space group Pmn2_1.", "In r²SCAN, a gap as narrow as this crystal's is often half the real one, or less."]}, "run_times": {"this_property": ["The learned potential PET-OMat, first guess at the structure, which DFT may not use (6 atoms): 10 s on 4 vCPUs (AMD EPYC).", "The learned potential PET-OMat, screening and relaxations of candidate slabs, 3 runs (at most 128 atoms): from 34 s (1 face) to 3.3 min (13 faces) on 16 vCPUs (AMD EPYC), summing to 4.5 min.", "r²SCAN relaxation in a fixed cell, 4 runs (cell with vacuum): from 29 s (18 atoms, 88 k-points, 5 steps) to 65 s (30 atoms, 49 k-points, 5 steps) on 16 vCPUs (AMD EPYC), summing to 2.8 min.", "r²SCAN single point, 7 runs: from 13 s (6 atoms, 2,400 k-points) to 62 s (30 atoms, 100 k-points, cell with vacuum) on 16 vCPUs (AMD EPYC), summing to 3.8 min.", "r²SCAN single point with band energies (30 atoms, 100 k-points, bands at 28 k-points, cell with vacuum): 93 s on 16 vCPUs (AMD EPYC).", "Together these used 3.4 vCPU-hours.", "These runs were for 4 cuts of its faces together."]}}